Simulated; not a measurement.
{"formula": "Sc5Pd4Al", "space_group": "P4/mmm", "property": "plasma frequency and Fermi velocity", "method": {"name": "r²SCAN", "program": "The DFT code and BoltzTraP2 26.3.1", "known_error": "In our tests on 28 metals, its plasma frequencies missed the measured ones by 13% in the median and were mostly too high, most of all in the magnets Fe and FeSn, at 1.7 and 2.6 times the measured."}, "notes": ["BoltzTraP2 interpolated the bands from 128 irreducible k-points. The sums over the Fermi surface are at 300 K, without spin–orbit coupling. The plasma frequency is Drude's, unscreened. All electrons are taken to have one mean free path λ, which isn't calculated. Correlations that make electrons heavier are left out."], "structure": {"cell": {"a": 3.303, "c": 16.677}, "sites": [["Sc", "1a", 0, 0, 0], ["Sc", "2g", 0, 0, 0.1974], ["Sc", "2g", 0, 0, 0.393], ["Pd", "2h", 0.5, 0.5, 0.0996], ["Pd", "2h", 0.5, 0.5, 0.2992], ["Al", "1d", 0.5, 0.5, 0.5]], "relaxed_in": "r²SCAN", "starting_structure": "a calculated one from the Alexandria database"}, "values": {"plasma_frequency_eV": 4.97, "rms_fermi_velocity_1e5_m_per_s": 5.2, "resistivity_times_mean_free_path_1e-16_ohm_m2": 11.5, "lowest_plasma_frequency_eV": 4.1, "highest_plasma_frequency_eV": 5.35, "resistivity_times_mean_free_path_along_best_axis_1e-16_ohm_m2": 10.1, "resistivity_times_mean_free_path_along_worst_axis_1e-16_ohm_m2": 16.0}, "ground_state": {"method": "r²SCAN", "program": "dft", "energy_above_hull_meV_per_atom": 11, "magnetic_order": "none"}, "notes_on_the_results": {"notes": ["The plasma frequency is 5.35 eV in the ab plane and 4.10 along c, with a root mean square of 4.97. On their own k-mesh, these sums have 0.64 states per eV and atom at the Fermi level.", "The resistivity times λ is 10.1 × 10⁻¹⁶ Ω m² in the ab plane and 16.0 along c, with a harmonic mean of 11.5."]}, "run_times": {"this_property": ["r²SCAN single point with band energies (10 atoms, 288 k-points, bands at 56 k-points): 16 s on 4 vCPUs (AMD EPYC).", "r²SCAN single point with band energies, 2 runs (10 atoms, 288 k-points): 11 s (bands at 128 k-points) and 22 s (bands at 320 k-points) on 16 vCPUs (AMD EPYC).", "BoltzTraP2, band interpolation and Boltzmann transport, 2 runs (10 atoms, 10 bands): 11 s (56 irreducible k-points) and 11 s (128 irreducible k-points) on 4 vCPUs (AMD EPYC).", "Together these used 11 vCPU-minutes."]}}